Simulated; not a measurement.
{"formula": "LaP", "space_group": "Fm-3m", "property": "the gap and the moments in a hybrid functional", "method": {"name": "a hybrid functional, starting from the crystal as relaxed in r²SCAN", "program": "dft", "settings": {"hybrid": "r2SCANh"}, "run_in": "r²SCANh", "as_run": ["The DFT code calculated the crystal as relaxed in r²SCAN, with no atom moved, in r²SCANh, which has 10% exact exchange at every range, with the rest of exchange and correlation from r²SCAN."], "in_general": "Bands and any moments are made self-consistent in the hybrid from the ground state's magnetic order, with atoms held and without spin–orbit coupling. The less a crystal screens, the more exact exchange it needs. In our tests against 125 nonmagnetic solids' measured gaps, HSE06 was mostly nearer where PBE0 gave under 5 eV, which averaged 0.5 too wide. PBE0 was nearer above. Beyond 6.5 eV both fell short. The DFT code gives the levels and the moments, and our own scripts find the band edges among them."}, "notes": ["The DFT code calculated the crystal as relaxed in r²SCAN, with no atom moved, in r²SCANh, which has 10% exact exchange at every range, with the rest of exchange and correlation from r²SCAN."], "structure": {"cell": {"a": 6.071}, "sites": [["La", "4a", 0, 0, 0], ["P", "4b", 0.5, 0.5, 0.5]], "relaxed_in": "r²SCAN", "starting_structure": "a measured one from the Crystallography Open Database"}, "values": {"band_gap_by_r²SCANh_in_eV": 0.4}, "notes_on_the_results": {"notes": ["Band gap (r²SCANh): 0.40 eV, indirect, from Γ to X. The least direct gap is 0.70 eV, at X. r²SCAN's own gap is 0.10 eV, and its least direct gap is 0.35 eV."]}, "run_times": {"this_calculation": ["r²SCANh single point (2 atoms, 7×7×7 k-mesh): 8 s on 16 vCPUs (Intel Xeon).", "r²SCANh single point with band energies, 4 runs (2 atoms, 7×7×7 k-mesh): from 9 s (bands at 1 k-point) to 33 s (bands at 4 k-points) on 16 vCPUs, summing to 74 s.", "Together these used 22 vCPU-minutes."]}}